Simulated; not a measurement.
{"formula": "LiBaHoS3", "space_group": "Cmcm", "property": "band gap", "method": {"name": "HSE06, without phonons or spin–orbit coupling", "program": "our DFT code", "known_error": "In our tests on six semiconductors with 4f electrons in the core, HSE06's gap was narrower than the measured one, mostly an edge of absorption, by 0.35 eV on average and by up to 0.6."}, "notes": ["Real 4f levels can lie within the gap, and absorb light below it.", "Coordinates of k are in the reciprocal axes of the conventional cell.", "The remaining notes are on the crystal's structure and ground state.", "Ho is calculated as trivalent, with its 4f electrons held in the core, so their moment and levels are left out. Its PAW file is pslibrary's, regenerated with an added f projector that was set by agreement with VASP."], "values": {"band_gap_eV": 2.72, "gap_type": "indirect", "valence_top_at": "Γ", "conduction_bottom_at": "zone-boundary point k = (0, 1, 0)", "least_direct_gap_eV": 2.9, "least_direct_gap_at": "zone-boundary point k = (0, 1, 0)"}, "structure": {"cell": {"a": 4.076, "b": 13.5, "c": 10.237}, "sites": [["Li", "4c", 0, 0.4705, 0.25], ["Ba", "4c", 0, 0.7446, 0.25], ["Ho", "4a", 0, 0, 0], ["S", "4c", 0, 0.0653, 0.25], ["S", "8f", 0, 0.3704, 0.0599]], "relaxed_in": "r²SCAN", "starting_structure": "a calculated one from the Open Quantum Materials Database"}, "ground_state": {"method": "r²SCAN", "program": "our DFT code", "energy_above_hull_meV_per_atom": 0, "band_gap_eV": 2.21, "magnetic_order_without_4f_moments": "none"}, "notes_on_the_results": {"notes": ["The remaining notes are on the crystal's structure and ground state.", "The crystal's relaxation began in space group Pnma with 24 atoms in the primitive cell, and ended within 0.03 Å of the higher symmetry of space group Cmcm."]}, "run_times": {"this_property": ["Our DFT code, HSE06 single point with band energies (12 atoms, 48 k-points, bands at 1 k-point): 1.9 min on 16 vCPUs (Intel Xeon)."]}}